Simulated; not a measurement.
{"formula": "Sr3P2S8", "space_group": "R-3c", "property": "spin–orbit splittings at the band edges", "method": {"name": "r²SCAN with spin–orbit coupling", "program": "dft", "known_error": "In our tests on 11 semiconductors with no atom heavier than tellurium, r²SCAN's split-off energies were typically 5% under the measured ones (in Carrier and Wei, arXiv:cond-mat/0403409), while its gaps are usually too narrow, and its spin splittings have had only one test against measurement (Sakano et al., arXiv:1205.3005)."}, "notes": ["The bands, and so the gap, were made self-consistent with spin–orbit coupling, with no atom moved.", "The crystal has an inversion, which with time reversal keeps every level twofold, so no band's spins are split.", "Coordinates of k are in the reciprocal axes of the conventional cell.", "The remaining notes are on the crystal's structure and ground state.", "The gap in r²SCAN+rVV10 is typically 20 to 30% too narrow, by our tests."], "structure": {"cell": {"a": 9.213, "c": 27.458}, "sites": [["Sr", "18e", 0.3184, 0, 0.25], ["P", "12c", 0, 0, 0.1588], ["S", "12c", 0, 0, 0.0833], ["S", "36f", 0.0357, 0.2253, 0.683]], "relaxed_in": "r²SCAN+rVV10", "starting_structure": "a guess, made by putting other elements into another crystal's structure, and relaxing or resizing it with learned potentials"}, "values": {"r²SCAN_gap_without_the_coupling_eV": 3.18, "r²SCAN_gap_with_the_coupling_eV": 3.18, "valence_top_at": "near k = (0.37, 0, 0)", "conduction_bottom_at": "near k = (0.5, 0, 0)", "valence_spin_splitting_meV": 0, "valence_spin_splitting_coefficient_α_eV_Å": 0, "conduction_spin_splitting_meV": 0, "conduction_spin_splitting_coefficient_α_eV_Å": 0}, "ground_state": {"method": "r²SCAN+rVV10", "program": "dft", "energy_above_hull_meV_per_atom": 0, "magnetic_order": "none"}, "notes_on_the_results": {"notes": ["Without the coupling, neither edge is a threefold level that lies clear of the other bands, so no split-off energy is given.", "The remaining notes are on the crystal's structure and ground state.", "An estimate puts this formula's other structure higher. It rests on a stored DFT result in the DFT code's r²SCAN, shifted by a fit to the scale of the DFT code's r²SCAN+rVV10. Only the shift depends on a structure that a learned potential relaxed."]}, "run_times": {"this_property": ["r²SCAN single point (26 atoms, 16 k-points): 13 s on 4 vCPUs (AMD EPYC).", "r²SCAN single point (26 atoms, 4×4×4 k-mesh): 6 s on 16 vCPUs (AMD EPYC).", "r²SCAN single point with band energies, 2 runs (26 atoms, 16 k-points): 10 s (bands at 23 k-points) and 12 s (bands at 27 k-points) on 16 vCPUs (AMD EPYC).", "r²SCAN+SOC single point with band energies (26 atoms, 16 k-points, with a search for the band edges over many further k-points): 21 s on 16 vCPUs (AMD EPYC).", "Together these used 14 vCPU-minutes."]}}